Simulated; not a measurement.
{"formula": "WFeP", "space_group": "Pnma", "property": "Bader charges", "method": {"name": "r²SCAN, with Bader's analysis of the density", "program": "our DFT code", "known_error": "In our tests on over 100 crystals, our DFT code's and VASP's mean charges of an element differed by 0.01 e in the median, and by about 0.3 e at most, in perchlorates, where our DFT code's match a calculation with all the electrons."}, "notes": ["A Bader charge is not an oxidation state: in a salt it's usually smaller, and in an alloy it also counts how the atoms share the space.", "Our own script averages the atoms' charges, and gives any maximum of the density on a bond between two like atoms of a non-metal or metalloid to those atoms.", "Electrons between the atoms, as in an electride, count as an atom's unless the density has a maximum there.", "The values leave out spin–orbit coupling.", "The remaining notes are on the crystal's structure and ground state.", "r²SCAN puts the magnetic metals Cr, Fe and Co too low in energy beside many of their compounds, so one that has been made can seem unstable, most of all where that element is among its competing phases."], "caution": "The crystal's structure or ground state is in some doubt; see the notes after the results.", "values": {"mean_charges_e": {"W": 0.91, "Fe": 0.07, "P": -0.99}, "mean_basin_volumes_Å3": {"W": 13.2, "Fe": 9.6, "P": 12.9}}, "structure": {"cell": {"a": 5.871, "b": 3.638, "c": 6.68}, "sites": [["W", "4c", 0.0274, 0.25, 0.1703], ["Fe", "4c", 0.1403, 0.25, 0.5643], ["P", "4c", 0.2724, 0.25, 0.8777]], "relaxed_in": "r²SCAN", "starting_structure": "a calculated one, made by putting other elements into a structure from the Materials Project or the Crystallography Open Database and relaxing it with the learned potential PET-OMat"}, "ground_state": {"method": "r²SCAN", "program": "our DFT code", "energy_above_hull_meV_per_atom": 24, "magnetic_order": "antiferromagnetic", "kind_of_order_is_decided_in_this_method": false}, "notes_on_the_results": {"notes": ["The remaining notes are on the crystal's structure and ground state.", "The magnetic order is undecided, since the lowest states are too close to rank with confidence. DFT often gives a metal weak moments that the real one lacks, so this one's may not be real."]}, "run_times": {"this_property": ["Our DFT code, r²SCAN single point with Bader charges (12 atoms, 600 k-points, spin-polarised): 3.2 min on 16 vCPUs (Intel Xeon)."]}}